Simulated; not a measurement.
{"formula": "In2AsP", "space_group": "I-42d", "property": "band gap under pressure", "method": {"name": "r²SCAN+rVV10, from cells of slightly less and more volume with the shape and atoms relaxed, at 0 K", "program": "dft", "known_error": "In our tests of r²SCAN on nine mostly stiff crystals without moments, the gap's dE/d ln V was on average 1.0 eV from the measured one and its dE/dP 7 meV per GPa, though a soft crystal's error per GPa can be many times that."}, "caution": "The crystal's structure or ground state is in some doubt; see the notes after the results.", "structure": {"cell": {"a": 5.984, "c": 11.958}, "sites": [["In", "8d", 0.2606, 0.25, 0.125], ["As", "4a", 0, 0, 0], ["P", "4b", 0, 0, 0.5]], "relaxed_in": "r²SCAN+rVV10", "starting_structure": "a calculated one from the Alexandria database"}, "values": {"gap_slope_with_pressure_meV_per_GPa": 87.2, "gap_slope_with_log_volume_eV": -5.7, "least_direct_gap_slope_with_log_volume_eV": -5.7, "hydrostatic_bulk_modulus_GPa": 65.3}, "ground_state": {"method": "r²SCAN+rVV10", "program": "dft", "energy_above_hull_meV_per_atom": 2, "band_gap_eV": 0.58, "magnetic_order": "none"}, "notes_on_the_results": {"notes": ["With 2% less and more volume (steps of 0.02 in ln V), and the shape and atoms relaxed, the pressure changes by +1.37 and −1.25 GPa, which is a bulk modulus of 65.3 GPa. Each 1% of volume changes a by 0.34% and c by 0.33%.", "The r²SCAN+rVV10 gap changes by +114 meV when squeezed and by −114 meV when stretched, so dE/d ln V is −5.70 eV and dE/dP is 87.2 meV per GPa.", "The gap stays direct, so the least direct gap has nearly the same slope.", "The remaining notes are on the crystal's structure and ground state.", "At its size, the gap in r²SCAN+rVV10 is typically 20 to 40% too narrow, by our tests, and can be under half the real one."]}, "run_times": {"this_property": ["r²SCAN+rVV10 relaxation in a fixed cell, 5 runs (8 atoms, 200 k-points): from 11 s (2 steps) to 20 s (1 step) on 16 vCPUs, summing to 82 s.", "r²SCAN+rVV10 single point with band energies, 3 runs (8 atoms, bands at 37 k-points): from 31 s to 32 s (both of those: 147 k-points) on 4 vCPUs (Intel Xeon), summing to 94 s.", "Together these used 28 vCPU-minutes."]}}